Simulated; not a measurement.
{"formula": "Ga2AsP", "space_group": "R3m", "property": "point defect", "of": {"defect": "P on Ga's site", "site": ["Ga", "3a", 0, 0, 0]}, "method": {"name": "r²SCAN supercell at one k-point, searched from several starting structures in PBEsol, corrected for its size, and set against HSE06's band edges", "program": "VASP 6.6.1, with our DFT code for the band edges and the permittivity, and pydefect 0.10.1 for the correction", "known_error": "This sort of defect wasn't checked systematically, but donors' levels deeper than 0.1 eV were 0.4 eV from measured ones on average, and anion vacancies' 0.6 eV; formation energies were 0.5 eV off for Schottky and Frenkel pairs, nearly all in halides, and a like calculation of neutral oxygen vacancies was 0.8 eV off."}, "notes": ["The remaining notes are on the crystal's structure and ground state.", "The gap in r²SCAN is typically 20 to 30% too narrow, by our tests."], "caution": "The crystal's structure or ground state is in some doubt; see the notes after the results.", "values": {"host_band_gap_eV": 1.85, "stable_charges": [2, 1, 0, -1], "transition_levels": [{"charges": "+2/+1", "above_valence_band_eV": 0.85, "below_conduction_band_eV": 1.0}, {"charges": "+1/0", "above_valence_band_eV": 1.02, "below_conduction_band_eV": 0.84}, {"charges": "0/-1", "above_valence_band_eV": 1.7, "below_conduction_band_eV": 0.16}], "formation_energy_with_fermi_level_at_valence_band_top_eV": {"+2": 0.53, "+1": 1.38, "0": 2.4, "-1": 4.1, "-2": 6.16, "-3": 8.22, "-4": 10.24}, "formation_energy_with_fermi_level_in_mid_gap_eV": 2.31, "growth_for_these_energies": {"favours_the_defect": "most", "chemical_potentials_from_elements_at_0_K_eV": {"P": -0.14, "Ga": -0.91}, "in_equilibrium_with": ["the phases into which the crystal would decompose, in its place", "elemental As", "solid GaP from the Materials Project"]}, "opposite_growth": {"chemical_potentials_from_elements_at_0_K_eV": {"P": -1.05, "Ga": 0.0}, "in_equilibrium_with": ["the phases into which the crystal would decompose, in its place", "elemental Ga", "solid GaAs from the Materials Project"], "adds_to_formation_energy_eV": 1.81}, "unpaired_electrons": {"+2": 0, "+1": 1, "0": 0, "-1": 1}, "capture_of_a_carrier": {"charge_before": 2, "captures": "electron", "zero_phonon_line_eV": 1.0, "relaxation_energy_eV": 0.28, "mean_phonon_energy_meV": 26, "huang_rhys_factor": 10.7, "classical_barrier_to_nonradiative_capture_eV": 0.48, "emission_peak_if_radiative_eV": 0.73, "emission_width_at_300_K_eV": 0.29}}, "structure": {"cell": {"a": 3.93, "c": 19.261}, "sites": [["Ga", "3a", 0, 0, 0], ["Ga", "3a", 0, 0, 0.4952], ["As", "3a", 0, 0, 0.6224], ["P", "3a", 0, 0, 0.1226]], "relaxed_in": "r²SCAN", "starting_structure": "a calculated one from the Materials Project"}, "ground_state": {"method": "r²SCAN", "program": "our DFT code", "energy_above_hull_meV_per_atom": 10, "magnetic_order": "none"}, "notes_on_the_results": {"notes": ["Charges from +2 to −4 were calculated, in a supercell of 48 atoms whose images lie 10.4 Å apart. There, at one mean-value k-point, away from Γ, VASP relaxed 26 defect structures with PBEsol, and then, with r²SCAN, the best at each charge that the defect held. A relaxation stops, often at its first step in the second functional, once it is predicted to gain under 4 meV more in the first or 8 meV in the second, and that gain is counted. One that runs out of steps may have up to 50 meV left. The size correction (after Kumagai and Oba) uses a static permittivity of 12.3 to 12.4 by axis. Of two sites it is on the one that is lowest at a charge of +2, by 0.53 eV in PBEsol. Its other charges were started only there, and on another site its levels may differ.", "Aligned by the mean electrostatic potential, HSE06's valence-band top lies 0.20 eV below r²SCAN's, and its conduction-band bottom 0.21 eV above r²SCAN's, whose gap is 1.45 eV with the supercell's settings. Unless it is said below, a deep level stays put while those edges move, so its depth changes by that edge's shift.", "At a charge of +2, it has 1 P at 2.24 Å and 3 As at 2.36 Å, where Ga had 1 P at 2.36 Å and 3 As at 2.42 Å. At a charge of +1, with one unpaired electron and 64% of the atoms' spin on one As and two P, it has 1 P at 2.36 Å and 3 As at 2.41 to 2.46 Å, where Ga had 1 P at 2.36 Å and 3 As at 2.42 Å. At a charge of 0, it has 1 P at 2.23 Å and 2 As at 2.34 Å, where Ga had 1 P at 2.36 Å and 3 As at 2.42 Å (of which 1 As is now 3.37 Å away), and lies 1.3 Å off the site. At a charge of −1, with one unpaired electron and 52% of the atoms' spin on one P and one As, it has 1 P at 2.17 Å and 2 As at 2.30 to 2.57 Å, where Ga had 1 P at 2.36 Å and 3 As at 2.42 Å (of which 1 As is now 3.44 Å away), and lies 1.4 Å off the site.", "At a charge of −2 it or the atoms near it can rearrange, but the best such structure that was found misses being stable by 0.20 eV where it comes nearest: it has 1 P at 2.39 Å, 3 As at 2.47 to 3.02 Å and 1 Ga at 2.68 Å, where Ga had 1 P at 2.36 Å and 3 As at 2.42 Å, and lies 1.0 Å off the site.", "These energies put the crystal 10 meV per atom above its competing phases of other formulas, which is within the functional's error, so it is taken as level with them, which narrows the chemical potentials' range or fixes them.", "At a charge of +2 the defect can capture an electron from the conduction-band bottom, which frees 1.00 eV. The atoms then move, by 2.7 amu^½ Å in mass-weighted distance, and give 0.28 eV to phonons, so the emission peaks at 0.73 eV. Of that relaxation, 0.03 eV is the correction for the cell's size, mostly for the ions' polarisation beyond it. The motion and its forces are only those within the cell. By the forces that set off that motion, the phonons' mean energy is 26 meV, and so the Huang–Rhys factor is 11. That makes the band 0.20 eV wide at half its height in the cold, and 0.29 eV at 300 K. The two states' parabolas cross 0.48 eV up, which is the classical barrier to capture without light. Any error in HSE06's gap passes into these energies. Stiff modes rule the phonons' mean energy, so the Huang–Rhys factor is a lower bound. In our tests in GaN, this method's emission peaks were 0.15 to 0.9 eV too low.", "At a charge of −3 and −4, where it isn't stable, the last carriers may be the band's own, which only so small a cell holds near the defect. The size correction reaches 2.3 eV, so the energy at a charge of −4 is less sure. The level (0/−1) lies inside r²SCAN's own conduction band, and would leave the gap if it moved with that edge to HSE06's. The charge +1 is stable by only 0.08 eV, which is within this method's error, so it may not be stable at all. Only the nearest neighbours are listed, so longer bonds may be left out.", "The remaining notes are on the crystal's structure and ground state.", "Another structure of this formula, one from Alexandria in space group I-42d, lies 6 meV per atom below the crystal."]}, "run_times": {"this_property": ["Our DFT code, r²SCAN single point (4 atoms, 108 k-points): 2 s on 4 vCPUs (AMD EPYC 9R45).", "Our DFT code, HSE06 single point with band energies (4 atoms, 196 k-points, bands at 1 k-point): 16 s on 16 vCPUs (AMD EPYC).", "Our DFT code, r²SCAN single point with band energies (4 atoms, 256 k-points, bands at 4 k-points): 5 s on 4 vCPUs (Intel Xeon 6975P-C).", "Our DFT code, r²SCAN DFPT Γ-point phonons, permittivity and Born charges with their ground state (4 atoms, 256 k-points, 864-point k-mesh for the density and further k-points of its own for the field's response): 1.8 min on 4 vCPUs (AMD EPYC).", "pydefect, finite-size charge corrections, 30 runs: 1 to 3 s each on 4 vCPUs, summing to 67 s.", "Its runs, timed or not, include those on the perfect crystal, and any on an element, but not those behind its hull of competing phases."]}}